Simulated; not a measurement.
{"formula": "SrCd2Br6", "space_group": "C2/m", "property": "band gap", "method": {"name": "HSE06, without phonons or spin–orbit coupling, but for the values that name the coupling", "program": "dft", "known_error": "In our tests on 31 oxides and halides of Zn, Cd, Ga, In, Ge, Sn or Sb, HSE06's gap was nearly always narrower than the measured one, by 0.55 eV on average."}, "notes": ["The change that spin–orbit coupling makes to the gap is from HSE06 made self-consistent with it."], "caution": "The crystal's structure or ground state is in some doubt; see the notes after the results.", "values": {"band_gap_eV": 3.91, "gap_type": "direct", "valence_top_at": "Γ", "conduction_bottom_at": "Γ", "least_direct_gap_eV": 3.91, "band_gap_with_spin_orbit_eV": 3.8, "least_direct_gap_with_spin_orbit_eV": 3.8}, "structure": {"cell": {"a": 14.422, "b": 4.467, "c": 9.592, "beta": 84.8}, "sites": [["Sr", "2a", 0, 0, 0], ["Cd", "4i", 0.2408, 0, 0.2778], ["Br", "4i", 0.0641, 0, 0.2918], ["Br", "4i", 0.1845, 0, 0.6329], ["Br", "4i", 0.3531, 0, 0.0337]], "relaxed_in": "r²SCAN+rVV10", "starting_structure": "a calculated one from the Alexandria database"}, "ground_state": {"method": "r²SCAN+rVV10", "program": "dft", "energy_above_hull_meV_per_atom": 106, "band_gap_eV": 3.23, "magnetic_order": "none"}, "notes_on_the_results": {"notes": ["The remaining notes are on the crystal's structure and ground state.", "The crystal's relaxation moved far from the starting structure."]}, "run_times": {"this_property": ["HSE06 single point with band energies, 2 runs (9 atoms): 10 s (16 k-points, bands at 4 k-points) and 25 s (25 k-points, bands at 6 k-points) on 16 vCPUs (Intel Xeon).", "r²SCAN+SOC single point with band energies (9 atoms, 24 k-points, with a search for the band edges over many further k-points): 14 s on 16 vCPUs (Intel Xeon).", "HSE06+SOC single point (9 atoms, 16 k-points): 69 s on 16 vCPUs (Intel Xeon).", "r²SCAN single point, 2 runs (9 atoms): 13 s (30 k-points) and 26 s (120 k-points) on 4 vCPUs (Intel Xeon).", "r²SCAN single point with band energies (9 atoms, 30 k-points, bands at 85 k-points): 11 s on 16 vCPUs (Intel Xeon).", "r²SCAN single point with band energies (9 atoms, 30 k-points, bands at 5 k-points): 14 s on 4 vCPUs (Intel Xeon).", "Together these used 38 vCPU-minutes."]}}